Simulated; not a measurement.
{"formula": "La2Pd6BAs", "space_group": "R-3m", "property": "optical response and colour of a metal", "method": {"name": "r²SCAN", "program": "dft", "known_error": "In our tests on 21 metals, its reflectance near 633 nm missed the measured one by 4 percentage points in the median, but by 19 to 28 in copper, TiN and AuAl₂, and in an earlier test by 38 in VN."}, "notes": ["The spectrum is that of independent particles, without local fields or spin–orbit coupling. The free electrons' damping isn't calculated, but taken as 0.1 eV. The transitions between bands are smeared by 0.1 eV, and their lifetimes, which would smooth peaks and dips, are left out.", "A reflectance is a flat surface's at normal incidence, and the colour is that of its mirror reflection in daylight. They and ε are means over polarisations. The film is free-standing and has that mean ε, and the sunlight is AM1.5G. The sphere is far smaller than the wavelength, and a value for a range is a mean over photon energy.", "r²SCAN misplaces the f levels of La, so the transitions from or to them are unreliable.", "The lowest plasmon is taken as the first energy at which ε₁ rises through zero with an ε₂ under 2, or under 5 if that zero is sharp. The strongest peak of energy loss can lie far higher. Over 8 eV ε₁ often grazes zero, so the plasmon can be many eV wide, and another zero could have counted. Its energy hasn't been tested against measurement."], "structure": {"cell": {"a": 5.765, "c": 19.247}, "sites": [["La", "6c", 0, 0, 0.2247], ["Pd", "18h", 0.1642, 0.8358, 0.6039], ["B", "3a", 0, 0, 0], ["As", "3b", 0, 0, 0.5]], "relaxed_in": "r²SCAN", "starting_structure": "a calculated one from the Alexandria database"}, "values": {"unscreened_plasma_energy_of_free_electrons_eV": 2.66, "least_unscreened_plasma_energy_over_polarisations_eV": 2.42, "polarisation_of_plasmon_and_onset": "along c", "lowest_plasmon_eV": 10.32, "interband_onset_eV": null, "reflectance_percent": {"450 nm": 41, "550 nm": 50, "633 nm": 51, "650 nm": 50}, "permittivity_at_633_nm": {"ε1": 1.2, "ε2": 19}, "interband_ε2": {"0.5 eV": 53, "0.75 eV": 28, "1 eV": 30, "1.25 eV": 25, "1.5 eV": 18, "2 eV": 18, "3 eV": 9.7, "5 eV": 8.6}, "colour_CIELAB": {"L*": 76, "a*": -1, "b*": 9, "C*": 9}, "sunlight_absorbed_by_an_opaque_piece_percent": 48, "daylight_through_a_10_nm_film_percent": 30, "width_of_hyperbolic_range_eV": 0.0, "absorption_of_a_small_sphere_in_water_um2_per_um3": {"400 to 700 nm": 19, "700 to 1350 nm": 6.8}, "mean_interband_ε2_from_800_to_2500_nm": 28}, "ground_state": {"method": "r²SCAN", "program": "dft", "energy_above_hull_meV_per_atom": 48, "magnetic_order": "none"}, "notes_on_the_results": {"notes": ["The free electrons' plasma energy is 2.66 eV (2.4 across c and 3.1 along c). The plasmon is given for light polarised along c, where the crystal conducts best. That polarisation's ε₁ first rises through zero at 1.58 eV, but with an ε₂ of 12 that is too damped to count as a plasmon. The lowest zero that is sharp, or has little loss, is the plasmon at 10.32 eV.", "For light polarised along c, the ε₂ of the transitions between bands is already over 1 at 0.3 eV, the lowest energy that is looked at, so no onset is given. A clear window, in which it stays under 1 just above the plasmon, is looked for only where the plasmon lies under 5 eV.", "At 633 nm, by axis, ε is 0.21 + 22i across c and 3.2 + 12i along c. Depending on the polarisation, it reflects 55% across c and 41% along c, a contrast of 14 points.", "The absorption of a small sphere of it in water has no strong, clear peak between 0.5 and 5 eV, but rises to 52 μm² per μm³ by 5 eV. The sphere's plasmon needs ε₁ near −3.5 and a small ε₂.", "From 0.58 eV to 1.22 eV, ε₁ is negative for one polarisation and positive for another, and that is the widest of several such stretches. But to count as hyperbolic it has to be larger in size than ε₂ in both, and no such range is 0.05 eV wide. Within that stretch it comes nearest at 0.88 eV, where ε is 16 + 30i across c and −19 + 23i along c."]}, "run_times": {"this_property": ["r²SCAN single point with independent-particle optics (10 atoms, 432 k-points, 184 bands, k·p interpolation between the k-points): 3.0 min on 4 vCPUs (AMD EPYC)."]}}